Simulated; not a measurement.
{"formula": "Pr3Si2O8Cl", "space_group": "C2/c", "property": "effective masses", "method": {"name": "r²SCAN without spin–orbit coupling or phonons, as the bare bands' conductivity masses, averaged over each edge's carriers at 300 K", "program": "Our DFT code and BoltzTraP2 26.3.1"}, "notes": ["A carrier's mass is the harmonic mean over directions.", "The distance to the next band is the least at one k-point, among the states within 0.1 eV of the edge.", "Real 4f levels, which are left out, can lie within the gap, and then take the place of a band edge.", "The remaining notes are on the crystal's structure and ground state.", "Pr is calculated as trivalent, with its 4f electrons held in the core, so their moment and levels are left out. Its PAW file is pslibrary's, regenerated with an added f projector that was set by agreement with VASP.", "Pr's filled 4f level can really lie above the anions' bands, and narrow the gap greatly.", "The gap in r²SCAN is usually too narrow, unless a real 4f level lies inside it."], "caution": "Some of these results are doubtful; see the notes after them.", "structure": {"cell": {"a": 14.268, "b": 6.477, "c": 8.834, "beta": 98.27}, "sites": [["Pr", "4e", 0, 0.071, 0.25], ["Pr", "8f", 0.1862, 0.3943, 0.672], ["Si", "8f", 0.1584, 0.0538, 0.0264], ["O", "8f", 0.0778, 0.1242, 0.5342], ["O", "8f", 0.1459, 0.2358, 0.1469], ["O", "8f", 0.1541, 0.1136, 0.8476], ["O", "8f", 0.239, 0.4416, 0.4192], ["Cl", "4e", 0, 0.5228, 0.25]], "relaxed_in": "r²SCAN", "starting_structure": "a calculated one from the Materials Project"}, "values": {"electron_mass_mₑ": 1.0, "electron_masses_by_direction_mₑ": {"along b": 0.56, "at 8° from the normal to the bc plane": 1.4, "at 8° from c": 2.6}, "electron_density_of_states_mass_mₑ": 1.2, "effective_density_of_conduction_states_at_300_K_per_cm3": 3.3e+19, "conduction_bottom_at": "Γ", "distance_to_the_next_conduction_band_eV": 0.15, "hole_mass_mₑ": 4.5, "hole_masses_by_direction_mₑ": {"at 19° from the normal to the ab plane": 3.0, "along b": 4.4, "at 19° from a": 10}, "hole_density_of_states_mass_mₑ": 7.4, "effective_density_of_valence_states_at_300_K_per_cm3": 5.1e+20, "valence_top_at": "Γ", "distance_to_the_next_valence_band_eV": 0.01}, "ground_state": {"method": "r²SCAN", "program": "our DFT code", "energy_above_hull_meV_per_atom": 0, "magnetic_order_without_4f_moments": "none"}, "notes_on_the_results": {"on_the_method": {"known_error": "We have no test on bands as narrow as its holes', whose masses depend strongly on the functional, and whose real carriers often hop as small polarons."}}, "run_times": {"this_property": ["Our DFT code, r²SCAN single point with band energies, 5 runs (28 atoms, 30 k-points): from 15 s (bands at 50 k-points) to 53 s (bands at 288 k-points) on 16 vCPUs (AMD EPYC), summing to 2.9 min.", "BoltzTraP2, band interpolation and Boltzmann transport (28 atoms, 12 bands, 564 irreducible k-points): 7 s on 4 vCPUs (AMD EPYC).", "Together these used 46 vCPU-minutes."]}}